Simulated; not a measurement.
{"formula": "Fe5Co6Ir", "space_group": "Cmmm", "property": "magnetic ground state among collinear orders", "method": {"name": "r²SCAN", "program": "dft", "known_error": "On metals of V to Ni other than oxides and halides in our tests, it told rightly whether a magnet has a net moment or is an antiferromagnet in 82 of 96, made strong magnets' net moments 14% too large on average, and gave moments to 13 of 22 that have no magnetic order. Its competing phases and elements may have used any of our builds. Put on one zero, their energies agreed within 0.13 meV per atom in nine of ten, but about one magnetic run in fifty ended in another state."}, "notes": ["The moments are spins alone, and a site's is that within a sphere whose radius is about 0.4 of its atom's shortest bond.", "A label such as Fe1 counts that element's sites, in the structure's order.", "The values with spin–orbit coupling rest on a further run, with no atom moved and the spins started along c. All the others leave it out.", "Moments that are too large can reverse the polarisation's sign, as they do in iron.", "r²SCAN puts the magnetic metals Cr, Fe and Co too low in energy beside many of their compounds, so one that has been made can seem unstable, most of all where that element is among its competing phases.", "In our tests r²SCAN made most magnetic metals' net moments too large, a few by over half. A weak moment can be several times too large, and even a large one may not be real.", "The magnetic orders were compared without spin–orbit coupling, which is strong on Ir, and can change which is lowest."], "caution": "Some of these results are doubtful; see the notes after them.", "structure": {"cell": {"a": 4.035, "b": 12.123, "c": 5.751}, "sites": [["Fe", "2a", 0, 0, 0], ["Fe", "4i", 0, 0.333, 0], ["Fe", "4j", 0, 0.3354, 0.5], ["Co", "4l", 0, 0.5, 0.2385], ["Co", "8n", 0, 0.1696, 0.2465], ["Ir", "2d", 0, 0, 0.5]], "relaxed_in": "r²SCAN", "starting_structure": "a calculated one from the Alexandria database"}, "values": {"magnetic_order": "ferromagnetic", "kind_of_order_is_decided_in_this_method": true, "net_moment_μB_per_formula_unit": 26.9, "magnetisation_T": 2.23, "site_moments_μB": {"Fe1": 3.06, "Fe2": 3.05, "Fe3": 3.12, "Co1": 2.01, "Co2": 1.98, "Ir": 0.82}, "spin_polarisation_at_fermi_level_percent": -55, "with_spin_orbit": {"sizes_of_spin_moments_μB": {"Fe": 3.07, "Co": 1.99, "Ir": 0.82}, "net_spin_moment_μB_per_formula_unit": 26.82}, "without_it_on_the_same_k_points": {"sizes_of_spin_moments_μB": {"Fe": 3.07, "Co": 1.99, "Ir": 0.84}, "net_spin_moment_μB_per_formula_unit": 26.86}, "list_of_orders": [{"order": "parallel spins", "energy_meV_per_magnetic_atom": 0}, {"order": "spins opposed in none of the Co2–Fe2 pairs at 2.44 Å, all of the Co1–Fe1 pairs at 2.44 Å, none of the Co1–Fe2 pairs at 2.45 Å and none of the Co2–Fe3 pairs at 2.49 Å", "energy_meV_per_magnetic_atom": 167}, {"order": "spins opposed in all of the Co2–Fe2 pairs at 2.44 Å, none of the Co1–Fe1 pairs at 2.44 Å, none of the Co1–Fe2 pairs at 2.45 Å and 1/3 of the Co2–Fe3 pairs at 2.49 Å", "energy_meV_per_magnetic_atom": 204}]}, "ground_state": {"method": "r²SCAN", "program": "dft", "energy_above_hull_meV_per_atom": 18}, "notes_on_the_results": {"notes": ["By their coarse meshes of k-points, the list's energies can be several meV off.", "The polarisation is averaged over about 0.1 eV, and is negative since it favours the minority spin.", "This is the lowest state found from 36 collinear starts. The list's distances and energies, per Fe or Co atom, are from rougher runs with fewer k-points, on the structure relaxed from parallel spins. With the two compared states relaxed and with the full k-points, the best other state lies 154 meV per Fe or Co atom higher. The list leaves out further states, from +216 up."]}}